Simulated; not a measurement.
{"formula": "La4Pd12Ga", "space_group": "Im-3m", "property": "optical response and colour of a metal", "method": {"name": "r²SCAN", "program": "dft", "known_error": "In our tests on 21 metals, its reflectance near 633 nm missed the measured one by 4 percentage points in the median, but by 19 to 28 in copper, TiN and AuAl₂, and in an earlier test by 38 in VN."}, "notes": ["The spectrum is that of independent particles, without local fields or spin–orbit coupling. The free electrons' damping isn't calculated, but taken as 0.1 eV. The transitions between bands are smeared by 0.1 eV, and their lifetimes, which would smooth peaks and dips, are left out.", "A reflectance is a flat surface's at normal incidence, and the colour is that of its mirror reflection in daylight. They and ε are means over polarisations. The film is free-standing and has that mean ε, and the sunlight is AM1.5G. The sphere is far smaller than the wavelength, and a value for a range is a mean over photon energy. The dip is the lowest clear local minimum from 390 to 750 nm, and its place is only rough.", "r²SCAN misplaces the f levels of La, so the transitions from or to them are unreliable.", "The lowest plasmon is taken as the first energy at which ε₁ rises through zero with an ε₂ under 2, or under 5 if that zero is sharp. The strongest peak of energy loss can lie far higher. Over 8 eV ε₁ often grazes zero, so the plasmon can be many eV wide, and another zero could have counted. Its energy hasn't been tested against measurement."], "values": {"unscreened_plasma_energy_of_free_electrons_eV": 3.17, "lowest_plasmon_eV": 10.45, "interband_onset_eV": null, "reflectance_percent": {"450 nm": 49, "550 nm": 47, "633 nm": 44, "650 nm": 44}, "permittivity_at_633_nm": {"ε1": 9.7, "ε2": 16}, "dip_in_reflectance": {"wavelength_nm": 680, "reflectance_percent": 43}, "interband_ε2": {"0.5 eV": 34, "0.75 eV": 24, "1 eV": 26, "1.25 eV": 23, "1.5 eV": 17, "2 eV": 16, "3 eV": 16, "5 eV": 9.5}, "colour_CIELAB": {"L*": 74, "a*": -1, "b*": -2, "C*": 2}, "sunlight_absorbed_by_an_opaque_piece_percent": 50, "daylight_through_a_10_nm_film_percent": 25, "absorption_of_a_small_sphere_in_water_um2_per_um3": {"400 to 700 nm": 12, "700 to 1350 nm": 6.1}, "mean_interband_ε2_from_800_to_2500_nm": 24}, "structure": {"cell": {"a": 8.6}, "sites": [["La", "8c", 0.25, 0.25, 0.25], ["Pd", "12d", 0.25, 0, 0.5], ["Pd", "12e", 0.2887, 0, 0], ["Ga", "2a", 0, 0, 0]], "relaxed_in": "r²SCAN", "starting_structure": "a guess, made by putting other elements into another crystal's structure, and relaxing or resizing it with learned potentials"}, "ground_state": {"method": "r²SCAN", "program": "dft", "energy_above_hull_meV_per_atom": 0, "magnetic_order": "none"}, "notes_on_the_results": {"notes": ["The mean ε₁ first rises through zero at 0.71 eV, but with an ε₂ of 27 that is too damped to count as a plasmon. The lowest zero that is sharp, or has little loss, is the plasmon at 10.45 eV.", "Up to 8 eV, the mean ε₂ of the transitions between bands has a local peak of 18 at 2.5 eV. It is already over 1 at 0.3 eV, the lowest energy that is looked at, so no onset is given. A clear window, in which it stays under 1 just above the plasmon, is looked for only where the plasmon lies under 5 eV.", "The absorption of a small sphere of it in water has no strong, clear peak between 0.5 and 5 eV, but rises to 56 μm² per μm³ by 5 eV. The sphere's plasmon needs ε₁ near −3.5 and a small ε₂."]}, "run_times": {"this_property": ["r²SCAN single point with independent-particle optics (17 atoms, 6×6×6 k-mesh, 340 bands, k·p interpolation between the k-points): 2.9 min on 4 vCPUs (AMD EPYC)."]}}